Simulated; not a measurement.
{"series": "Ni(tmeda)Cl* + Al(CH3)2Cl2* → Ni(tmeda)(CH3)Cl* + Al(CH3)Cl2* (tmeda is tetramethylethylenediamine, C6H16N2), on the clean faces of conductors", "what_changes": "the face", "about": "These values are gathered from the members' own records, and the series may have further members that aren't given here. A pair of members is compared in the methods that have both. The methods disagree on it if two put it in opposite orders, each by more than any stated margin, and it's otherwise too close to tell if one is within that margin. Signs are counted likewise. A percentage is null where the mean size is within the margin. Agreement between methods doesn't show that they're right.", "quantities": [{"quantity": "the reaction's energy, in eV", "methods_and_checks": ["Plane-wave PAW DFT. rev-vdW-DF2 made the structures and vibrations, from starts that learned potentials proposed, and r²SCAN+rVV10, optB88-vdW and RPBE are single points on those structures. optB88-vdW is close kin to rev-vdW-DF2, so their agreement shows little, and RPBE has no dispersion, so it binds large fragments too weakly. A star marks what is adsorbed. Each fragment is alone in its cell on a clean face, where a film that grows is crowded and rough. Energies are electronic, with no zero-point energy unless they say so. Against 9 binding energies of H, O and small molecules on Ru, Rh and Ir, derived from measurements, the mean absolute error was 0.33 eV (29% of the mean size) in rev-vdW-DF2, 0.49 (43%) in r²SCAN+rVV10, 0.33 (29%) in optB88-vdW and 0.29 (25%) in RPBE. In rev-vdW-DF2, all of them were too strong. RPBE's error is mostly that of NH₃ and two alkanes, which it binds too weakly or not at all. In rev-vdW-DF2, 7 differences between them of over 0.2 eV (0.61 on average) were 25% off, and 100% had the right sign. So rev-vdW-DF2 missed our pass mark (0.2 eV and 25%, with differences under 50% off and 85% right in sign). Trends between faces are barely tested. No measured case had a halogen, a precursor or a large ligand, or was on Mo or a compound. In all 26 whole reactions that were checked against tabulated enthalpies (of metal halides, carbonyls and RuO₄), all four methods put the way from the gaseous precursor to the film too far uphill, by a mean 1.6 to 1.9 eV a molecule (47% to 57% of the mean size). Their spread doesn't show this error, and how it's shared among the steps is unknown."], "members": [{"member": "NiAl(100)", "rev-vdW-DF2": 0.35, "r²SCAN+rVV10": 0.37, "optB88-vdW": 0.35, "RPBE": 0.18}, {"member": "NiAl(110)", "note": "Ni(tmeda)(CH3)Cl* is 0.14 eV higher in rev-vdW-DF2 in the lowest pose found with no bond past the usual limit.", "rev-vdW-DF2": 0.41, "r²SCAN+rVV10": 0.28, "optB88-vdW": 0.5, "RPBE": 0.39}, {"member": "Ni₂Al₃(10-11)", "rev-vdW-DF2": 0.06, "r²SCAN+rVV10": 0.1, "optB88-vdW": 0.07, "RPBE": 0.33}], "agreement": {"margin": 0.05, "all methods but RPBE": {"on_each_member's_sign": {"agree": 3, "disagree": 0}, "on_each_pair's_order": {"agree": 2, "disagree": 1}}, "all methods": {"on_each_member's_sign": {"agree": 3, "disagree": 0}, "on_each_pair's_order": {"agree": 1, "disagree": 2}}, "r²SCAN+rVV10 against rev-vdW-DF2": {"on_each_member's_sign": {"agree": 3, "disagree": 0}, "on_each_pair's_order": {"agree": 2, "disagree": 1}, "mean_difference": -0.0233, "mean_absolute_difference_as_percent_of_the_mean_size": 23.2, "mean_absolute_difference_in_changes_between_members_as_percent_of_their_mean_size": 48.6}, "optB88-vdW against rev-vdW-DF2": {"on_each_member's_sign": {"agree": 3, "disagree": 0}, "on_each_pair's_order": {"agree": 3, "disagree": 0}, "mean_difference": 0.0333, "mean_absolute_difference_as_percent_of_the_mean_size": 12.2, "mean_absolute_difference_in_changes_between_members_as_percent_of_their_mean_size": 25.7}, "RPBE against rev-vdW-DF2": {"on_each_member's_sign": {"agree": 3, "disagree": 0}, "on_each_pair's_order": {"agree": 2, "disagree": 1}, "mean_difference": 0.0267, "mean_absolute_difference_as_percent_of_the_mean_size": 56.1, "mean_absolute_difference_in_changes_between_members_as_percent_of_their_mean_size": 125.7}}}, {"quantity": "the barrier, as the rise from the reactants to the highest of them, the top and the products, in eV", "methods_and_checks": ["Plane-wave PAW DFT. rev-vdW-DF2 made the structures and vibrations, from starts that learned potentials proposed, and r²SCAN+rVV10, optB88-vdW and RPBE are single points on those structures. optB88-vdW is close kin to rev-vdW-DF2, so their agreement shows little, and RPBE has no dispersion, so it binds large fragments too weakly. A star marks what is adsorbed. Each fragment is alone in its cell on a clean face, where a film that grows is crowded and rough. Energies are electronic, with no zero-point energy unless they say so. Against 15 barriers of small molecules on Ru, Rh, Ir and NiAl, derived from measurements (three are those of functionals that match molecular beams, one of them RPBE), the mean absolute error was 0.41 eV (46% of the mean size) in rev-vdW-DF2, 0.50 (55%) in r²SCAN+rVV10, 0.35 (39%) in optB88-vdW and 0.16 (18%) in RPBE. On average rev-vdW-DF2 put the 7 from the gas 0.56 eV (77%) too low, the 5 splittings on the surface 0.29 eV (31%) too low and the 3 recombinations 0.28 eV (22%) too high. In rev-vdW-DF2, 29 differences between them of over 0.2 eV (0.87 on average) were 58% off, and 86% had the right sign. So rev-vdW-DF2 missed our pass mark (0.2 eV and 25%, with differences under 50% off and 85% right in sign). RPBE met it. Trends between faces are barely tested. No measured case had a halogen, a precursor or a large ligand, or was on Mo or a silicide. In all 26 whole reactions that were checked against tabulated enthalpies (of metal halides, carbonyls and RuO₄), all four methods put the way from the gaseous precursor to the film too far uphill, by a mean 1.6 to 1.9 eV a molecule (47% to 57% of the mean size). Their spread doesn't show this error, and how it's shared among the steps is unknown."], "members": [{"member": "NiAl(100)", "rev-vdW-DF2": 1.68, "r²SCAN+rVV10": 1.73, "optB88-vdW": 1.71, "RPBE": 2.2}, {"member": "Ni₂Al₃(10-11)", "note": "Further bonds part past its top. ", "r²SCAN+rVV10": 1.74, "optB88-vdW": 1.68, "RPBE": 2.24}]}]}